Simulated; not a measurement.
{"formula": "BaLa5Zn4", "space_group": "P4/mmm", "property": "magnetic ground state among collinear orders", "method": {"name": "r²SCAN", "program": "dft", "known_error": "On metals with no moment on V to Ni or in an f shell in our tests, it told rightly whether a magnet has a net moment or is an antiferromagnet in 4 of 7, gave moments to 7 of 18 that have no magnetic order, and made weak magnets' moments several times too large. Its competing phases and elements may have used any of our builds. Put on one zero, their energies agreed within 0.13 meV per atom in nine of ten, but about one magnetic run in fifty ended in another state."}, "notes": ["The moments are spins alone, and a site's is that within a sphere whose radius is about 0.4 of its atom's shortest bond.", "A label such as La1 counts that element's sites, in the structure's order.", "The polarisation is averaged over about 0.1 eV."], "caution": "Some of these results are doubtful; see the notes after them.", "structure": {"cell": {"a": 3.81, "c": 21.323}, "sites": [["Ba", "1a", 0, 0, 0], ["La", "1d", 0.5, 0.5, 0.5], ["La", "2h", 0.5, 0.5, 0.1619], ["La", "2h", 0.5, 0.5, 0.3264], ["Zn", "2g", 0, 0, 0.2403], ["Zn", "2g", 0, 0, 0.4128]], "relaxed_in": "r²SCAN", "starting_structure": "a calculated one from the Alexandria database"}, "values": {"magnetic_order": "ferromagnetic", "kind_of_order_is_decided_in_this_method": false, "net_moment_μB_per_formula_unit": 2.06, "magnetisation_T": 0.078, "site_moments_μB": {"Ba": 0.19, "La1": 0.16, "La2": 0.16, "La3": 0.08}, "spin_polarisation_at_fermi_level_percent": 19, "list_of_orders": [{"order": "parallel spins (0.1 μB on La)", "energy_meV_per_magnetic_atom": 0}, {"order": "another order (0.1 μB on La)", "energy_meV_per_magnetic_atom": 3.3}, {"order": "no moments", "energy_meV_per_magnetic_atom": 10.6}]}, "ground_state": {"method": "r²SCAN", "program": "dft", "energy_above_hull_meV_per_atom": 39}, "notes_on_the_results": {"notes": ["By their coarse meshes of k-points, the list's energies can be several meV off.", "The magnetic order is undecided, since the lowest states are too close to rank with confidence. One of them has opposed spins and no net moment, and the values are for another. DFT often gives a metal weak moments that the real one lacks, so this one's may not be real.", "No state is clearly lower than this one, of those found from eight collinear starts. The list's distances and energies, per magnetic atom, are from rougher runs with fewer k-points, on the structure relaxed from parallel spins. With the full k-points, and relaxed only where that promised a gain, the best other state lies 2.5 meV per magnetic atom higher. Most of the moment lies outside the spheres of the atoms that count as magnetic, so these energies aren't couplings between those atoms' spins. One rougher run, whose opposed spins are slight within the atomic spheres, ended 1.6 meV per magnetic atom above parallel spins, and isn't counted among the other states. The atoms that count as magnetic here are 3/5 of the La."]}}